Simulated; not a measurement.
{"formula": "Ti3CrRh2", "space_group": "Cmmm", "property": "magnetic ground state among collinear orders", "method": {"name": "r²SCAN", "program": "dft", "known_error": "On metals of V to Ni other than oxides and halides in our tests, it told rightly whether a magnet has a net moment or is an antiferromagnet in 82 of 96, made strong magnets' net moments 14% too large on average, and gave moments to 13 of 22 that have no magnetic order. Its competing phases and elements may have used any of our builds. Put on one zero, their energies agreed within 0.13 meV per atom in nine of ten, but about one magnetic run in fifty ended in another state."}, "notes": ["r²SCAN puts the magnetic metals Cr, Fe and Co too low in energy beside many of their compounds, so one that has been made can seem unstable, most of all where that element is among its competing phases."], "values": {"magnetic_order": "none", "kind_of_order_is_decided_in_this_method": true, "net_moment_μB_per_formula_unit": 0.0}, "structure": {"cell": {"a": 4.35, "b": 12.863, "c": 3.06}, "sites": [["Ti", "2a", 0, 0, 0], ["Ti", "4i", 0, 0.3417, 0], ["Cr", "2c", 0.5, 0, 0.5], ["Rh", "4j", 0, 0.1679, 0.5]], "relaxed_in": "r²SCAN", "starting_structure": "a guess, made by putting other elements into another crystal's structure, and relaxing or resizing it with learned potentials"}, "ground_state": {"method": "r²SCAN", "program": "dft", "energy_above_hull_meV_per_atom": 9}, "notes_on_the_results": {"notes": ["No lower state came from starting with parallel or opposed spins."]}}